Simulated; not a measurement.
{"formula": "LaScC", "space_group": "Pmmn", "property": "surface energy and work function", "of": {"face": "(0 1 3)", "termination": "La, with Sc at 0.59 Å and C at 1.55 Å beneath it as cut"}, "method": {"name": "r²SCAN+rVV10 on a slab", "program": "dft", "known_error": "In our r²SCAN tests, work functions were 0.2 eV too low on average and up to 0.7 (37 faces of 16 crystals), and five elements' mean surface energies within 21% of measurement; compounds' are untested."}, "notes": ["The surface stress is rough: in our test on one face of a metal, it went from 0.8 to 1.9 N/m with the mesh and the thickness.", "Layers, chains or molecules can stay where the learned potential left them, with forces under the limit, so the outer atoms' moves are unsure.", "The cut isn't flat, but goes round some atoms.", "The cut breaks 7.0 La–Sc (3.58 Å), 3.5 Sc–C (2.32 Å) and 3.5 Sc–Sc (3.15 Å) bonds per nm², for the two new faces together.", "The slab is bare and stoichiometric. A learned potential (PET-OMat) chose its cut and starting positions, from which r²SCAN+rVV10 relaxed it. A reconstruction may have been missed, and no other thickness was tried."], "values": {"surface_energy_J_per_m2": 0.96, "work_function_eV": 2.97, "tensile_surface_stress_averaged_over_directions_N_per_m": 0.3, "outer_atoms_move_out_from_slab_middle_A": {"La": -0.46}}, "structure": {"origin_choice": 2, "cell": {"a": 3.548, "b": 4.616, "c": 8.433}, "sites": [["La", "2a", 0.25, 0.25, 0.18], ["Sc", "2a", 0.25, 0.25, 0.572], ["C", "2b", 0.25, 0.75, 0.6044]], "relaxed_in": "r²SCAN+rVV10", "starting_structure": "a calculated one from the Alexandria database", "slab": {"atoms": 30, "thickness_A": 12.0, "surface_cell": {"a": 3.55, "b": 16.21, "gamma": 90.0}}}, "ground_state": {"method": "r²SCAN+rVV10", "program": "dft", "energy_above_hull_meV_per_atom": 50, "magnetic_order": "none"}, "run_times": {"this_property": ["The learned potential PET-OMat, first guess at the structure, which DFT may not use (6 atoms): 7 s on 4 vCPUs (AMD EPYC).", "The learned potential PET-OMat, screening and relaxations of candidate slabs, 3 runs (at most 112 atoms): from 58 s to 80 s (both of those: 1 face) on 16 vCPUs, summing to 3.6 min.", "r²SCAN+rVV10 relaxation in a fixed cell, 3 runs (cell with vacuum): from 11 s (12 atoms, 88 k-points, 4 steps) to 64 s (30 atoms, 33 k-points, 6 steps) on 16 vCPUs, summing to 1.9 min.", "r²SCAN+rVV10 single point, 6 runs: from 11 s (6 atoms, 1,728 k-points) to 89 s (30 atoms, 80 k-points, cell with vacuum) on 16 vCPUs, summing to 3.8 min.", "Together these used 2.5 vCPU-hours.", "These runs were for 3 cuts of its faces together."]}}